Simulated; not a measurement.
{"formula": "Pd3CuAu12", "space_group": "P4/mmm", "property": "relaxed structure and formation energy", "method": {"name": "r²SCAN", "program": "dft", "known_error": "On alloys and other crystals with few anions or none in our tests, it missed measured formation enthalpies by 0.05 eV per atom and volumes by 1.5% on average. Its competing phases and elements may have used any of our builds. Put on one zero, their energies agreed within 0.13 meV per atom in nine of ten, but about one magnetic run in fifty ended in another state."}, "notes": ["A learned potential took the relaxation's first steps, and DFT finished it. No distortion of lower symmetry was looked for, except any that an order of spins or orbitals brings, so the crystal may be unstable against one.", "The values with spin–orbit coupling rest on a further run, with no atom moved. All the others leave it out.", "The hull is built from a list of measured and predicted phases of these elements, in the same method. Most of those were relaxed by a learned potential and then loosely by DFT, which in a few left the potential's cell as it was.", "In our tests the cohesive energies of 22 transition metals missed by 0.4 eV per atom on average, and a compound carries its elements' errors in proportion.", "The states at the Fermi level are averaged over about 0.1 eV.", "A label such as Pd1 counts that element's sites, in the structure's order.", "The formation energy is relative to fcc Pd (ferromagnetic in r²SCAN, unlike the real metal; the moments lower that metal by about 10 meV per Pd atom), fcc Cu and fcc Au.", "Our list of phases has no other structure of this formula, so none was compared."], "structure": {"cell": {"a": 4.061, "c": 16.161}, "sites": [["Pd", "1a", 0, 0, 0], ["Pd", "2g", 0, 0, 0.2524], ["Cu", "1b", 0, 0, 0.5], ["Au", "1c", 0.5, 0.5, 0], ["Au", "1d", 0.5, 0.5, 0.5], ["Au", "2h", 0.5, 0.5, 0.2525], ["Au", "4i", 0, 0.5, 0.1262], ["Au", "4i", 0, 0.5, 0.3788]], "relaxed_in": "r²SCAN", "before_relaxation": {"source": "a calculated one from the Alexandria database", "space_group": "P4/mmm", "cell": {"a": 4.167, "c": 15.881}, "sites": [["Pd", "1a", 0, 0, 0], ["Pd", "2g", 0, 0, 0.2525], ["Cu", "1b", 0, 0, 0.5], ["Au", "1c", 0.5, 0.5, 0], ["Au", "1d", 0.5, 0.5, 0.5], ["Au", "2h", 0.5, 0.5, 0.2522], ["Au", "4i", 0, 0.5, 0.1261], ["Au", "4i", 0, 0.5, 0.3787]]}}, "values": {"formation_energy_eV_per_atom": -0.071, "energy_above_hull_meV_per_atom": 9, "cohesive_energy_eV_per_atom": 3.65, "band_gap_eV": 0.0, "states_at_fermi_level_per_eV_per_atom": 0.35, "unenhanced_sommerfeld_coefficient_mJ_per_K2_per_mol_of_atoms": 0.81, "density_g_per_cm3": 17.11, "volume_Å3_per_atom": 16.65, "magnetic_order": "none", "formation_energy_with_spin_orbit_eV_per_atom": -0.078, "band_gap_with_spin_orbit_eV": 0.0, "states_at_fermi_level_with_spin_orbit_per_eV_per_atom": 0.35, "dimensions_of_bonding": 3, "is_polar": false, "nearest_neighbours_Å": {"Au–Au": 2.82, "Cu–Au": 2.82, "Pd–Au": 2.87}, "neighbours": {"Pd1 and Pd2": "12 Au at 2.87 to 2.88 Å [cuboctahedron]", "Cu": "12 Au (8 at 2.82 and 4 at 2.87 Å) [cuboctahedron]", "Au1, Au3 and Au4": "4 Pd at 2.87 to 2.88 Å and 8 Au at 2.87 to 2.88 Å [cuboctahedron]", "Au2": "8 Au at 2.82 Å and 4 Cu at 2.87 Å [cuboctahedron]", "Au5": "2 Cu at 2.82 Å, 8 Au (2 at 2.82, 4 at 2.87 and 2 at 2.88 Å) and 2 Pd at 2.88 Å [cuboctahedron]"}, "lowest_mixture_of_other_formulas": [{"formula": "PdAu3", "space_group": "P4/mmm", "share_of_atoms": 0.625, "formation_energy_eV_per_atom": -0.094, "structure_is_by_analogy": true}, {"formula": "CuAu2", "space_group": "I4/mmm", "share_of_atoms": 0.188, "formation_energy_eV_per_atom": -0.046, "structure_is_from": "Alexandria"}, {"formula": "PdAu5", "space_group": "Cmmm", "share_of_atoms": 0.188, "formation_energy_eV_per_atom": -0.064, "structure_is_from": "Alexandria"}], "energy_above_that_mixture_meV_per_atom": 9}, "notes_on_the_results": {"notes": ["The relaxed crystal is itself among the listed phases, one from Alexandria.", "No lower state came from starting with parallel or opposed spins."]}, "run_times": {"relaxation_and_ground_state": ["The learned potential PET-MAD, first guess at the structure, which DFT may not use (16 atoms): 13 s on 4 vCPUs (AMD EPYC).", "r²SCAN single point, 6 runs (16 atoms): from 14 s (144 k-points, light settings) to 24 s (144 k-points, spin-polarised, light settings) on 4 vCPUs (AMD EPYC), summing to 1.9 min.", "r²SCAN single point, 5 runs: from 18 s (32 atoms, 72 k-points, spin-polarised, light settings) to 34 s (16 atoms, 768 k-points) on 16 vCPUs, summing to 2.2 min.", "r²SCAN relaxation (16 atoms, 243 k-points, 6 steps): 15 s on 16 vCPUs (AMD EPYC).", "r²SCAN single point with band energies (16 atoms, 196 k-points, bands at 103 k-points): 50 s on 16 vCPUs (Intel Xeon).", "r²SCAN single point with density of states (16 atoms, 98 k-points, 784-point k-mesh for the density of states): 15 s on 16 vCPUs (AMD EPYC).", "r²SCAN+SOC single point with density of states (16 atoms, 98 k-points, 784-point k-mesh for the density of states): 62 s on 16 vCPUs (AMD EPYC).", "Together these used 81 vCPU-minutes."]}}